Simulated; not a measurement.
{"formula": "Ru2FeAl", "space_group": "Fm-3m", "property": "surface energy and work function", "of": {"face": "(1 1 0)", "termination": "Ru2FeAl, with Ru2FeAl at 2.10 Å beneath it as cut"}, "method": {"name": "r²SCAN on a slab", "program": "dft", "known_error": "In our r²SCAN tests on four faces of Fe and Ni, work functions were 0.25 to 1.0 eV too low, and Fe's mean surface energy matched measurement; other magnets' are untested."}, "notes": ["The slab was started in the crystal's magnetic order, and no other was tried at the face.", "The surface stress is rough: in our test on one face of a metal, it went from 0.8 to 1.9 N/m with the mesh and the thickness.", "The moments are sizes, for each element's outermost atoms, however deep those lie. Each is within a sphere whose radius is about 0.4 of its atom's shortest bond, so a change in that bond at the face changes the value by that alone.", "The cut breaks 16.0 Fe–Al (2.97 Å), 16.0 Ru–Al (2.57 Å), 16.0 Ru–Fe (2.57 Å) and 16.0 Ru–Ru (2.97 Å) bonds per nm², for the two new faces together.", "The slab is bare and stoichiometric. A learned potential (PET-OMat) chose its cut and starting positions, from which r²SCAN relaxed it. A reconstruction may have been missed, and no other thickness was tried.", "The remaining notes are on the crystal's structure and ground state.", "r²SCAN can give a metal moments that are too large, or that the real one lacks, and can choose the wrong order."], "values": {"surface_energy_J_per_m2": 2.62, "work_function_eV": 4.79, "tensile_surface_stress_averaged_over_directions_N_per_m": 2.8, "outer_atoms_move_out_from_slab_middle_A": {"Fe": -0.04, "Al": 0.06, "Ru": -0.08}, "moment_within_spheres_of_topmost_atoms_μB": {"Fe": 3.24}, "their_moment_within_spheres_in_the_crystal_μB": {"Fe": 3.11}}, "structure": {"cell": {"a": 5.939}, "sites": [["Ru", "8c", 0.25, 0.25, 0.25], ["Fe", "4a", 0, 0, 0], ["Al", "4b", 0.5, 0.5, 0.5]], "relaxed_in": "r²SCAN", "starting_structure": "a calculated one from the Alexandria database", "slab": {"atoms": 40, "thickness_A": 10.5, "surface_cell": {"a": 7.27, "b": 7.29, "gamma": 70.6}}}, "ground_state": {"method": "r²SCAN", "program": "dft", "energy_above_hull_meV_per_atom": 0, "magnetic_order": "antiferromagnetic"}, "run_times": {"this_property": ["The learned potential PET-OMat, first guess at the structure, which DFT may not use (8 atoms): 11 s on 4 vCPUs (Intel Xeon).", "The learned potential PET-OMat, screening and relaxations of candidate slabs, 3 runs (at most 96 atoms): from 26 s (1 face) to 82 s (7 faces) on 16 vCPUs, summing to 2.2 min.", "r²SCAN relaxation in a fixed cell, 5 runs (spin-polarised, cell with vacuum): from 20 s (16 atoms, 81 k-points, 5 steps) to 2.4 min (32 atoms, 45 k-points, 5 steps) on 16 vCPUs (AMD EPYC), summing to 7.1 min.", "r²SCAN single point, 9 runs (spin-polarised): from 17 s (8 atoms, 1,690 k-points) to 2.4 min (32 atoms, 104 k-points, cell with vacuum) on 16 vCPUs, summing to 10 min.", "Together these used 5.2 vCPU-hours.", "These runs were for 5 cuts of its faces together."]}}